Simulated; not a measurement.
{"formula": "CaMoN3", "space_group": "C2/m", "property": "lattice thermal conductivity", "of": {"temperature_K": 600}, "method": {"name": "the phonons' Boltzmann equation with three-phonon, four-phonon and isotope scattering, and wave-like tunnelling between branches, on forces from r²SCAN", "program": "The DFT code, phono3py 4.13 and FourPhonon 1.3, with our own scripts for the force constants", "known_error": "In our test of r²SCAN near 300 K on 7 crystals with such strongly damped phonons, it was typically a factor of 1.4 from the measured value, and mostly too low. Our tests had no runs at half the displacements."}, "notes": ["The crystal is taken as perfectly ordered, and any mixing of its elements on one kind of site, as in a solid solution, would usually lower the conductivity, and greatly if their masses differ widely.", "The conductivity is a mean over directions, for the perfect lattice as it is at 0 K, whether or not that survives to this temperature.", "The force constants were fitted to the forces in 142 randomly displaced supercells, with Born charges found by perturbation theory with r²SCAN.", "The strongest bonds set the cubic forces' share, which says little of a loosely held atom.", "The carriers' medians are weighted by the heat that each mode carries, and that of the free path needn't be the product of the other two. These medians follow whichever modes still carry the heat, so more scattering can raise them.", "The carriers' speed along a direction is only its part that way, and the figures that name no direction are of the mean.", "Branches are counted from the lowest at each wavevector.", "The phonons' mesh has 910 wavevectors, and a listed mode's share of the heat is that of all its equivalent wavevectors together. The modes nearest Γ also stand for the longer waves that the mesh misses, so their shares, and those of the lowest frequencies, depend on the mesh. The four-phonon rates are sampled at random, so the lifetime and share of a mode that is scattered mostly that way can be far off.", "Tunnelling between branches is in the conductivity, and is left out of the shares of the heat and of the medians.", "Wavevectors q are in the reciprocal axes of the conventional cell.", "The remaining notes are on the crystal's structure and ground state.", "The gap in r²SCAN is typically 20 to 30% too narrow, by our tests."], "caution": "Some of these results are doubtful; see the notes after them.", "structure": {"cell": {"a": 12.263, "b": 3.693, "c": 6.378, "beta": 104.81}, "sites": [["Ca", "4i", 0.1234, 0, 0.3312], ["Mo", "4i", 0.3492, 0, 0.1418], ["N", "4i", 0.1783, 0, 0.9859], ["N", "4i", 0.3437, 0, 0.415], ["N", "4i", 0.4973, 0, 0.8916]], "relaxed_in": "r²SCAN", "starting_structure": "a calculated one from the Materials Project"}, "values": {"conductivity_W_per_m_K": 3.4, "conductivity_by_axis_W_per_m_K": {"a": 2.4, "b": 4.7, "c": 3.3}, "principal_conductivities_W_per_m_K": [2.3, 3.4, 4.7], "isotopically_pure_conductivity_W_per_m_K": 3.5, "conductivity_in_100_nm_grains_W_per_m_K": 2.9, "conductivity_by_axis_within_one_100_nm_grain_W_per_m_K": {"a": 2.1, "b": 4.1, "c": 2.7}, "frequency_below_which_heat_is_carried_in_100_nm_grains_cm-1": {"50%": 96, "90%": 437}, "percent_of_heat_by_the_lowest_three_branches_in_100_nm_grains": 65, "lattice_thermal_diffusivity_mm2_per_s": 1.3, "isochoric_heat_capacity_MJ_per_m3_K": 2.69, "heat_carriers": {"median_free_path_nm": 9.7, "median_speed_km_per_s": 3.4, "median_lifetime_ps": 2.7, "percent_of_heat_capacity_that_carries_half_the_heat": 1.4}, "heat_carriers_along_the_best_direction": {"median_speed_km_per_s": 2.7, "median_lifetime_ps": 1.9, "percent_of_heat_capacity_that_carries_half_the_heat": 1.5}, "heat_carriers_along_the_worst_direction": {"median_speed_km_per_s": 2.3, "median_lifetime_ps": 2.9, "percent_of_heat_capacity_that_carries_half_the_heat": 0.49}, "frequency_below_which_heat_is_carried_cm-1": {"50%": 82, "90%": 327}, "percent_of_heat_by_frequency_cm-1": {"0 to 100": 60, "100 to 200": 24, "200 to 300": 6, "300 to 400": 2, "400 to 500": 1, "500 to 600": 2, "600 to 700": 2, "over 700": 4}, "percent_of_heat_by_branch": {"1": 25, "2": 26, "3": 20, "4": 6, "5": 2, "6": 2, "7 to 30": 20}, "modes_that_carry_the_most_heat": [{"branch": 3, "at": "q = (0, 0, 1/7)", "equivalent_wavevectors": 2, "frequency_cm-1": 52, "speed_km_per_s": 6.6, "lifetime_ps": 11, "percent_of_heat": 2.2}, {"branch": 1, "at": "q = (0, 0, 1/7)", "equivalent_wavevectors": 2, "frequency_cm-1": 28, "speed_km_per_s": 3.6, "lifetime_ps": 35, "percent_of_heat": 2.1}, {"branch": 3, "at": "q = (0, 1/13, 0)", "equivalent_wavevectors": 2, "frequency_cm-1": 51, "speed_km_per_s": 7.2, "lifetime_ps": 8.6, "percent_of_heat": 1.9}, {"branch": 2, "at": "q = (1/5, 0, 0)", "equivalent_wavevectors": 2, "frequency_cm-1": 22, "speed_km_per_s": 4.0, "lifetime_ps": 38, "percent_of_heat": 1.9}, {"branch": 3, "at": "q = (1/5, 0, −1/7)", "equivalent_wavevectors": 2, "frequency_cm-1": 56, "speed_km_per_s": 6.5, "lifetime_ps": 9.5, "percent_of_heat": 1.7}, {"branch": 2, "at": "q = (0, 1/13, 1/7)", "equivalent_wavevectors": 4, "frequency_cm-1": 39, "speed_km_per_s": 3.7, "lifetime_ps": 16, "percent_of_heat": 1.6}, {"branch": 2, "at": "q = (1/5, 1/13, 0)", "equivalent_wavevectors": 4, "frequency_cm-1": 32, "speed_km_per_s": 3.7, "lifetime_ps": 17, "percent_of_heat": 1.6}, {"branch": 1, "at": "q = (0, 1/13, 1/7)", "equivalent_wavevectors": 4, "frequency_cm-1": 36, "speed_km_per_s": 3.8, "lifetime_ps": 14, "percent_of_heat": 1.6}], "heat_capacity_weighted_anharmonic_linewidth_percent_of_frequency": 4.8, "cubic_forces_at_classical_thermal_displacements_percent_of_harmonic": 21, "four_phonon_percent_of_heat_carrying_phonons_scattering": 16, "tunnelling_percent_of_conductivity": 14}, "ground_state": {"method": "r²SCAN", "program": "dft", "energy_above_hull_meV_per_atom": 115, "magnetic_order": "none"}, "notes_on_the_results": {"notes": ["Each supercell was also run at half its displacements. The harmonic constants were fitted to the combination of both sets of forces in which the quartic ones cancel.", "The direction of the lowest principal value lies 8° from the normal to b and c.", "The conductivity would be 21% higher without four-phonon scattering, and 2% lower in the relaxation-time approximation.", "Our own correction for the longest sound waves, which phono3py's mesh samples poorly, gives 10% of the conductivity.", "The grains' walls are taken to scatter every phonon. The conductivity in grains includes 0.47 W/(m K) of tunnelling, which was calculated again with the walls' scattering added to the modes' widths. The values by axis within one grain include tunnelling.", "Tunnelling isn't calculated again for the mean values without four-phonon scattering and with one isotope of each element, but is held at 0.47 W/(m K).", "By the fitted force constants, the lowest optical mode at Γ is 96 cm⁻¹, moving the atoms mostly along b, with 80% of its kinetic energy on Mo and 12% on Ca; and the lowest mode of the waves that double the cell, at q = (1, 0, 1/2), is 34 cm⁻¹, moving the atoms mostly along b, with 74% of its kinetic energy on Mo and 17% on N. Under 40 cm⁻¹ the fit can be off by tens of cm⁻¹, and can hide a weak instability. A mode can be low because its atoms are heavy, so these shares needn't show which atom is held most loosely.", "At 600 K its phonons are strongly damped. Heat then also shifts their frequencies, which is left out, and can change the value by a third or more.", "A separate calculation of its harmonic spectrum, by frozen waves, found no imaginary mode at its own wavevectors.", "The remaining notes are on the crystal's structure and ground state.", "Learned potentials relaxed some other structures of this formula and put them higher, and DFT didn't calculate them, so one may still be lower."]}, "run_times": {"this_property": ["Drawing of randomly displaced supercells: 2 s on 4 vCPUs (AMD EPYC).", "r²SCAN single point, 94 runs: from 6 s (50 atoms, 9 k-points) to 33 s (50 atoms, 15 k-points) on 16 vCPUs (AMD EPYC), summing to 17 min.", "r²SCAN single point, 52 runs: from 13 s (30 atoms, 12 k-points) to 36 s (30 atoms, 18 k-points) on 4 vCPUs (AMD EPYC), summing to 20 min.", "r²SCAN DFPT permittivity and Born charges with their ground state (10 atoms, 160 k-points, further k-points of its own for the field's response): 19 s on 16 vCPUs (AMD EPYC).", "r²SCAN single point, 142 runs: from 12 s (30 atoms, 18 k-points) to 1.7 min (40 atoms, 18 k-points) on 4 vCPUs (Intel Xeon), summing to 81 min.", "phono3py and FourPhonon, phonon Boltzmann transport with three-phonon scattering and randomly sampled four-phonon processes, after a fit of force constants to given forces (10 atoms, 910 three-phonon q-points): 4.6 min on 16 vCPUs (AMD EPYC).", "Together these used 13 vCPU-hours."]}}